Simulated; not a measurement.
{"formula": "Sc4TiN4", "space_group": "I4/m", "property": "surface energy and work function", "of": {"face": "(1 0 1)", "termination": "Sc, with N at 0.38 Å, Sc at 0.76 Å and N at 1.12 Å beneath it as cut"}, "method": {"name": "r²SCAN on a slab", "program": "dft", "known_error": "In our r²SCAN tests, work functions were 0.2 eV too low on average and up to 0.7 (37 faces of 16 crystals), and five elements' mean surface energies within 21% of measurement; compounds' are untested."}, "notes": ["The surface stress is rough: in our test on one face of a metal, it went from 0.8 to 1.9 N/m with the mesh and the thickness.", "The cut breaks 30.8 Sc–Sc (3.07 to 3.26 Å), 20.5 Sc–N (2.26 to 2.34 Å) and 13.7 Sc–Ti (3.22 Å) bonds per nm², for the two new faces together.", "The slab is bare and stoichiometric. A learned potential (PET-OMat) chose its cut and starting positions, from which r²SCAN relaxed it. A reconstruction may have been missed, and no other thickness was tried."], "structure": {"cell": {"a": 7.015, "c": 4.5}, "sites": [["Sc", "8h", 0.1901, 0.3911, 0], ["Ti", "2a", 0, 0, 0], ["N", "8h", 0.0957, 0.7103, 0]], "relaxed_in": "r²SCAN", "starting_structure": "a calculated one from the Alexandria database", "slab": {"atoms": 27, "thickness_A": 11.4, "surface_cell": {"a": 5.45, "b": 5.45, "gamma": 80.2}}}, "values": {"surface_energy_J_per_m2": 1.91, "work_function_eV": 2.84, "tensile_surface_stress_averaged_over_directions_N_per_m": 0.5, "outer_atoms_move_out_from_slab_middle_A": {"Sc": -0.11}}, "ground_state": {"method": "r²SCAN", "program": "dft", "energy_above_hull_meV_per_atom": 69, "magnetic_order": "none"}, "run_times": {"this_property": ["The learned potential PET-OMat, first guess at the structure, which DFT may not use (9 atoms): 10 s on 4 vCPUs (AMD EPYC).", "The learned potential PET-OMat, screening and relaxations of candidate slabs, 3 runs (at most 112 atoms): from 34 s (1 face) to 2.9 min (14 faces) on 16 vCPUs, summing to 4.1 min.", "r²SCAN relaxation in a fixed cell (45 atoms, 36 k-points, cell with vacuum, 5 steps): 2.9 min on 4 vCPUs (Intel Xeon Platinum 8375C).", "r²SCAN single point, 2 runs: 2.3 min (45 atoms, 64 k-points, cell with vacuum) and 3.2 min (9 atoms, 1,856 k-points) on 4 vCPUs (Intel Xeon Platinum 8488C).", "r²SCAN relaxation in a fixed cell, 2 runs (cell with vacuum, 6 steps): 73 s (54 atoms, 35 k-points) and 79 s (27 atoms, 81 k-points) on 16 vCPUs.", "r²SCAN relaxation in a fixed cell (27 atoms, 49 k-points, cell with vacuum, 6 steps): 4 s on one H100 GPU.", "r²SCAN single point, 4 runs: from 43 s (27 atoms, 169 k-points, cell with vacuum) to 3.2 min (54 atoms, 70 k-points, cell with vacuum) on 16 vCPUs, summing to 5.9 min.", "r²SCAN single point, 2 runs: 1.7 min (27 atoms, 100 k-points, cell with vacuum) and 2.4 min (9 atoms, 1,800 k-points) on 4 vCPUs (Intel Xeon).", "Together these used 4.2 vCPU-hours and 4 s of an H100.", "These runs were for 4 cuts of its faces together."]}}